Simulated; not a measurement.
{"formula": "C14H21NO3", "space_group": "P2_1", "property": "effective masses", "method": {"name": "r²SCAN+rVV10 without spin–orbit coupling or phonons, as the bare bands' conductivity masses, averaged over each edge's carriers at 300 K", "program": "The DFT code and BoltzTraP2 26.3.1"}, "notes": ["A carrier's mass is the harmonic mean over directions.", "The distance to the next band is the least at one k-point, among the states within 0.1 eV of the edge.", "A density-of-states mass gives the effective density of states at 300 K, and can lie under the conductivity mass where a band isn't parabolic.", "Values are capped at 50 mₑ. A heavier mass is only rough, and the interpolation's noise can make it far too light.", "Coordinates of k are in the reciprocal axes of the conventional cell.", "The remaining notes are on the crystal's structure and ground state.", "In a crystal of molecules, the gap in r²SCAN+rVV10 was typically 35 to 45% narrower than by G₀W₀ in our tests."], "caution": "Some of these results are doubtful; see the notes after them.", "structure": {"cell": {"a": 8.664, "b": 6.531, "c": 11.333, "beta": 104.48}, "sites": [["C", "2a", 0.0066, 0, 0.3341], ["C", "2a", 0.0295, 0.6175, 0.3259], ["C", "2a", 0.06, 0.2964, 0.6354], ["C", "2a", 0.1853, 0.0153, 0.3926], ["C", "2a", 0.1789, 0.3021, 0.101], ["C", "2a", 0.2087, 0.6316, 0.3822], ["C", "2a", 0.2252, 0.8003, 0.9725], ["C", "2a", 0.2492, 0.5919, 0.9993], ["C", "2a", 0.272, 0.837, 0.3512], ["C", "2a", 0.2852, 0.8873, 0.8824], ["C", "2a", 0.3372, 0.4736, 0.9371], ["C", "2a", 0.3696, 0.7701, 0.8164], ["C", "2a", 0.3953, 0.5636, 0.8458], ["C", "2a", 0.4299, 0.8686, 0.7174], ["H", "2a", -0.0156, 0.0137, 0.2347], ["H", "2a", 0.0168, 0.9717, 0.65], ["H", "2a", 0.0086, 0.6182, 0.2264], ["H", "2a", 0.0568, 0.6276, 0.6367], ["H", "2a", 0.0478, 0.2892, 0.5368], ["H", "2a", 0.1096, 0.2748, 0.1673], ["H", "2a", 0.1202, 0.2284, 0.0146], ["H", "2a", 0.1872, 0.2842, 0.6791], ["H", "2a", 0.1561, 0.8887, 0.0221], ["H", "2a", 0.2073, 0.0099, 0.4923], ["H", "2a", 0.2332, 0.6183, 0.4818], ["H", "2a", 0.2344, 0.1601, 0.3699], ["H", "2a", 0.2726, 0.5078, 0.3498], ["H", "2a", 0.2572, 0.8451, 0.2523], ["H", "2a", 0.2663, 0.0478, 0.8596], ["H", "2a", 0.2991, 0.2406, 0.1348], ["H", "2a", 0.3627, 0.3142, 0.9594], ["H", "2a", 0.4625, 0.4693, 0.7977], ["H", "2a", 0.4697, 0.8347, 0.5022], ["H", "2a", 0.489, 0.991, 0.3856], ["H", "2a", 0.5047, 0.7316, 0.3728], ["O", "2a", 0.1808, 0.5185, 0.0859], ["O", "2a", 0.4199, 0.0598, 0.7074], ["O", "2a", 0.4876, 0.753, 0.6486], ["N", "2a", 0.447, 0.8507, 0.4073]], "relaxed_in": "r²SCAN+rVV10", "starting_structure": "a measured one from the Crystallography Open Database"}, "values": {"electron_mass_mₑ": 12, "electron_masses_by_direction_mₑ": {"along b": 4.9, "along a": 27, "normal to the ab plane": "over 50"}, "electron_density_of_states_mass_mₑ": 8.3, "effective_density_of_conduction_states_at_300_K_per_cm3": 6e+20, "conduction_bottom_at": "zone-boundary point k = (0, 0, 0.5)", "distance_to_the_next_conduction_band_eV": 0.15, "hole_mass_mₑ": 15, "hole_masses_by_direction_mₑ": {"along b": 5.9, "at 2° from the normal to the bc plane": 41, "at 2° from c": "over 50"}, "hole_density_of_states_mass_mₑ": 8.6, "effective_density_of_valence_states_at_300_K_per_cm3": 6.4e+20, "valence_top_at": "Γ", "distance_to_the_next_valence_band_eV": 0.1}, "ground_state": {"method": "r²SCAN+rVV10", "program": "dft", "energy_above_hull_meV_per_atom": 109, "magnetic_order": "none"}, "notes_on_the_results": {"notes": ["The conduction band comes within 0.02 eV of its bottom at Γ too.", "Electrons, whose edge lies at the zone-boundary point k = (0, 0, 0.5): 4.90 mₑ along b, 27.4 along a and 200 normal to the ab plane, with a harmonic mean of 12.2. Their band comes within 0.02 eV of that edge at Γ, where the gap counts as direct. Their density-of-states mass, with all bands and valleys, is 8.25 mₑ. At the edge's own wavevector, the next band lies 0.37 eV higher. Among the states within 0.1 eV of the edge, that vertical distance falls to about 0.15 eV.", "Holes, whose edge lies at Γ: 5.91 mₑ along b, 40.8 at 2° from the normal to the bc plane and 130 at 2° from c, with a harmonic mean of 14.9. Their density-of-states mass, with all bands and valleys, is 8.63 mₑ. At the edge's own wavevector, the next band lies 0.38 eV lower. Among the states within 0.1 eV of the edge, that vertical distance falls to about 0.10 eV.", "HSE06 puts a band edge in another valley, so the masses may differ from these.", "The remaining notes are on the crystal's structure and ground state.", "Its volume ends 8% smaller than in the measured structure from which it began. The calculation leaves out thermal and zero-point expansion."], "on_the_method": {"known_error": "We have no test on crystals of molecules or on bands as narrow as its electrons' and holes', whose masses depend strongly on the functional, and whose real carriers often hop as small polarons."}}, "run_times": {"this_property": ["r²SCAN+rVV10 single point with band energies, 5 runs (78 atoms, 18 k-points): from 43 s (bands at 33 k-points) to 3.9 min (bands at 320 k-points) on 16 vCPUs (Intel Xeon), summing to 10 min.", "BoltzTraP2, band interpolation and Boltzmann transport (78 atoms, 5 bands, 272 irreducible k-points): 2 s on 4 vCPUs (AMD EPYC).", "Together these used 2.7 vCPU-hours."]}}